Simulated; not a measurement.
{"formula": "Na2LiY3Se6", "space_group": "C2/m", "property": "effective masses", "method": {"name": "r²SCAN+rVV10 without spin–orbit coupling or phonons, as the bare bands' conductivity masses, averaged over each edge's carriers at 300 K", "program": "The DFT code and BoltzTraP2 26.3.1", "known_error": "In our tests against HSE06 with spin–orbit coupling, r²SCAN's mean masses were 8% off for the electrons of 12 semiconductors and 13% off for the holes of nine, which were mostly too light."}, "notes": ["A carrier's mass is the harmonic mean over directions.", "The distance to the next band is the least at one k-point, among the states within 0.1 eV of the edge.", "Coordinates of k are in the reciprocal axes of the conventional cell.", "The remaining notes are on the crystal's structure and ground state.", "The gap in r²SCAN+rVV10 is typically 20 to 30% too narrow, by our tests."], "caution": "Some of these results are doubtful; see the notes after them.", "values": {"electron_mass_mₑ": 0.5, "electron_masses_by_direction_mₑ": {"along a": 0.45, "along b": 0.45, "normal to the ab plane": 0.64}, "electron_density_of_states_mass_mₑ": 1.3, "effective_density_of_conduction_states_at_300_K_per_cm3": 3.7e+19, "conduction_bottom_at": "zone-boundary point k = (0.5, 0.5, −0.5)", "distance_to_the_next_conduction_band_eV": 0.43, "hole_mass_mₑ": 0.94, "hole_masses_by_direction_mₑ": {"at 6° from a": 0.9, "along b": 0.92, "at 6° from the normal to the ab plane": 1.0}, "hole_density_of_states_mass_mₑ": 2.0, "effective_density_of_valence_states_at_300_K_per_cm3": 7.2e+19, "valence_top_at": "Γ", "distance_to_the_next_valence_band_eV": 0.0}, "structure": {"cell": {"a": 7.092, "b": 12.287, "c": 7.132, "beta": 109.36}, "sites": [["Na", "4g", 0, 0.3337, 0], ["Li", "2a", 0, 0, 0], ["Y", "2d", 0, 0.5, 0.5], ["Y", "4h", 0, 0.1672, 0.5], ["Se", "4i", 0.2419, 0, 0.7395], ["Se", "8j", 0.2487, 0.3355, 0.7394]], "relaxed_in": "r²SCAN+rVV10", "starting_structure": "a calculated one from the Alexandria database"}, "ground_state": {"method": "r²SCAN+rVV10", "program": "dft", "energy_above_hull_meV_per_atom": 7, "magnetic_order": "none"}, "notes_on_the_results": {"notes": ["Two bands meet at the valence top, to within 5 meV.", "HSE06 puts the conduction bottom at zone-boundary point k = (0, 1, 0), so the electrons' masses may differ from these."]}, "run_times": {"this_property": ["r²SCAN+rVV10 single point with band energies, 6 runs (12 atoms, 36 k-points): from 7 s (bands at 63 k-points) to 24 s (bands at 320 k-points) on 16 vCPUs, summing to 87 s.", "BoltzTraP2, band interpolation and Boltzmann transport (12 atoms, 6 bands, 702 irreducible k-points): 25 s on 4 vCPUs (Intel Xeon).", "Together these used 25 vCPU-minutes."]}}